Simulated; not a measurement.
{"formula": "LaSnSbO6", "space_group": "P312", "property": "spin–orbit splittings at the band edges", "method": {"name": "r²SCAN with spin–orbit coupling", "program": "dft", "known_error": "In our tests on 11 semiconductors with no atom heavier than tellurium, r²SCAN's split-off energies were typically 5% under the measured ones (in Carrier and Wei, arXiv:cond-mat/0403409), while its gaps are usually too narrow, and its spin splittings have had only one test against measurement (Sakano et al., arXiv:1205.3005)."}, "notes": ["The bands, and so the gap, were made self-consistent with spin–orbit coupling, with no atom moved.", "Coordinates of k are in the reciprocal axes of the conventional cell.", "The remaining notes are on the crystal's structure and ground state.", "The gap in r²SCAN is typically 20 to 30% too narrow, by our tests."], "values": {"r²SCAN_gap_without_the_coupling_eV": 4.0, "r²SCAN_gap_with_the_coupling_eV": 4.0, "valence_top_at": "near k = (0.25, 0, 0)", "conduction_bottom_at": "Γ", "valence_spin_splitting_meV": 17, "conduction_spin_splitting_meV": 0, "conduction_spin_splitting_coefficient_α_eV_Å": "under 0.05"}, "structure": {"cell": {"a": 5.343, "c": 5.206}, "sites": [["La", "1a", 0, 0, 0], ["Sn", "1d", "1/3", "2/3", 0.5], ["Sb", "1f", "2/3", "1/3", 0.5], ["O", "6l", 0.3731, 0.0105, 0.2858]], "relaxed_in": "r²SCAN", "starting_structure": "a calculated one, made by putting other elements into a structure from the Materials Project or the Crystallography Open Database and relaxing it with the learned potential PET-OMat"}, "ground_state": {"method": "r²SCAN", "program": "dft", "energy_above_hull_meV_per_atom": 0, "magnetic_order": "none"}, "notes_on_the_results": {"notes": ["Without the coupling, neither edge is a threefold level that lies clear of the other bands, so no split-off energy is given.", "Spins at the valence edge: the band's two branches lie 17 meV apart. The edge is a valley away from the k-points at which time reversal makes them meet, so it has no linear coefficient. Of such points the band comes nearest to the edge at Γ, 136 meV lower, near which its branches part by 2αk, with α of 0.22 eV Å along [0 0 1] and next to nothing across it.", "Spins at the conduction edge: the band's two branches lie within 1 meV of each other. Near Γ they have no splitting that is linear in k, or one with a coefficient under 0.05 eV Å."]}, "run_times": {"this_property": ["r²SCAN+SOC single point with band energies (9 atoms, 81 k-points, with a search for the band edges over many further k-points): 16 s on 16 vCPUs (AMD EPYC)."]}}